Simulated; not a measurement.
{"formula": "Y3RuGa", "space_group": "Fmmm", "property": "Mössbauer parameters", "of": {"nucleus": "99Ru"}, "method": {"name": "r²SCAN", "program": "dft", "known_error": "In our tests its isomer shifts missed 11 measured ones by 0.06 mm/s on average, of a range of 1.9."}, "notes": ["The parameters are for atoms at rest. Velocities are for the γ ray of 89.4 keV. The coupling is eQVzz, for the excited level's tabulated quadrupole moment Q of +231 mb (Stone, IAEA, INDC(NDS)-0833, 2021).", "The isomer shift is against Ru metal, from the density at the nucleus by a straight line that is fitted to the measured shifts of 11 sites. Four of those are complex ions, which we calculated in salts of our own choice. We haven't compared this nucleus's calculated couplings with measured ones."], "values": {"sites": {"Ru": {"isomer_shift_mm_per_s": 0.12, "quadrupole_coupling_mm_per_s": -0.88, "Vzz_1e21_V_per_m2": -11.4, "asymmetry": 0.27, "Vzz_axis": "along a"}}}, "structure": {"cell": {"a": 6.437, "b": 9.391, "c": 15.757}, "sites": [["Y", "8i", 0, 0, 0.1957], ["Y", "16m", 0, 0.186, 0.3944], ["Ru", "8f", 0.25, 0.25, 0.25], ["Ga", "8g", 0.1912, 0, 0]], "relaxed_in": "r²SCAN", "starting_structure": "a calculated one from the Alexandria database"}, "ground_state": {"method": "r²SCAN", "program": "dft", "energy_above_hull_meV_per_atom": 46, "magnetic_order": "none"}, "notes_on_the_results": {"notes": ["By Löwdin's projections, Ru's d orbitals hold 7.57 electrons, and dxy + dx²−y² − (dxz + dyz)/2 − dz² is +0.12, with z along the axis of Vzz. These counts move charge from anions to cations, so they compare only between sites with like neighbours, and to about 0.03 electron. A positive imbalance makes Vzz more positive, but uneven p orbitals, which aren't counted, often outweigh it."]}, "run_times": {"this_property": ["r²SCAN single point with electric field gradients, 2 runs (10 atoms): 15 s (768 k-points) and 19 s (2,025 k-points) on 16 vCPUs (AMD EPYC).", "r²SCAN single point (10 atoms, 384 k-points): 40 s on 4 vCPUs (AMD EPYC).", "Together these used 12 vCPU-minutes."]}}